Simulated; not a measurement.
{"formula": "LaSc5In6", "space_group": "Immm", "property": "plasma frequency and Fermi velocity", "method": {"name": "r²SCAN", "program": "The DFT code and BoltzTraP2 26.3.1", "known_error": "In our tests on 28 metals, its plasma frequencies missed the measured ones by 13% in the median and were mostly too high, most of all in the magnets Fe and FeSn, at 1.7 and 2.6 times the measured."}, "notes": ["BoltzTraP2 interpolated the bands from 903 irreducible k-points. The sums over the Fermi surface are at 300 K, without spin–orbit coupling. The plasma frequency is Drude's, unscreened. All electrons are taken to have one mean free path λ, which isn't calculated. Correlations that make electrons heavier are left out."], "values": {"plasma_frequency_eV": 2.94, "rms_fermi_velocity_1e5_m_per_s": 3.75, "resistivity_times_mean_free_path_1e-16_ohm_m2": 25.3, "lowest_plasma_frequency_eV": 2.7, "highest_plasma_frequency_eV": 3.25, "resistivity_times_mean_free_path_along_best_axis_1e-16_ohm_m2": 21.9, "resistivity_times_mean_free_path_along_worst_axis_1e-16_ohm_m2": 29.0}, "structure": {"cell": {"a": 5.141, "b": 7.181, "c": 15.442}, "sites": [["La", "2a", 0, 0, 0], ["Sc", "2d", 0.5, 0, 0.5], ["Sc", "4i", 0, 0, 0.3315], ["Sc", "4j", 0.5, 0, 0.1589], ["In", "4h", 0, 0.2233, 0.5], ["In", "8l", 0, 0.2632, 0.1749]], "relaxed_in": "r²SCAN", "starting_structure": "a calculated one from the Alexandria database"}, "ground_state": {"method": "r²SCAN", "program": "dft", "energy_above_hull_meV_per_atom": 75, "magnetic_order": "none"}, "notes_on_the_results": {"notes": ["The plasma frequency is 3.25 eV along a, 2.85 along b and 2.70 along c, with a root mean square of 2.94. On their own k-mesh, these sums have 0.56 states per eV and atom at the Fermi level.", "The resistivity times λ is 21.9 × 10⁻¹⁶ Ω m² along a, 26.2 along b and 29.0 along c, with a harmonic mean of 25.3."]}, "run_times": {"this_property": ["r²SCAN single point with band energies, 7 runs (12 atoms, 160 k-points): from 14 s (bands at 50 k-points) to 53 s (bands at 903 k-points) on 16 vCPUs (AMD EPYC), summing to 3.5 min.", "BoltzTraP2, band interpolation and Boltzmann transport, 4 runs (12 atoms, 8 bands): from 4 s (50 irreducible k-points) to 9 s (903 irreducible k-points) on 4 vCPUs (Intel Xeon), summing to 23 s.", "Together these used 58 vCPU-minutes."]}}